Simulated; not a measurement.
{"formula": "AlBS3", "space_group": "Cmc2_1", "property": "Bader charges", "method": {"name": "r²SCAN+rVV10, with Bader's analysis of the density", "program": "our DFT code", "known_error": "In our tests on over 100 crystals, our DFT code's and VASP's mean charges of an element differed by 0.01 e in the median, and by about 0.3 e at most, in perchlorates, where our DFT code's match a calculation with all the electrons."}, "notes": ["Sites are numbered by element in the order of the structure's list, and are given only where an element's atoms differ by 0.05 e or more.", "A Bader charge is not an oxidation state: in a salt it's usually smaller, and in an alloy it also counts how the atoms share the space.", "Our own script averages the atoms' charges, and gives any maximum of the density on a bond between two like atoms of a non-metal or metalloid to those atoms.", "The remaining notes are on the crystal's structure and ground state.", "The gap in r²SCAN+rVV10 is typically 20 to 30% too narrow, by our tests."], "values": {"mean_charges_e": {"Al": 2.38, "B": 1.51, "S": -1.3}, "charges_of_unlike_sites_e": {"S1": -1.01, "S2": -1.46, "S3": -1.42}, "mean_basin_volumes_Å3": {"Al": 4.3, "B": 4.3, "S": 24.9}}, "structure": {"cell": {"a": 3.3, "b": 18.433, "c": 5.489}, "sites": [["Al", "4a", 0, 0.1697, 0], ["B", "4a", 0, 0.3781, 0.0597], ["S", "4a", 0, 0.0739, 0.6961], ["S", "4a", 0, 0.2833, 0.2223], ["S", "4a", 0, 0.388, 0.7194]], "relaxed_in": "r²SCAN+rVV10", "starting_structure": "a calculated one from the Alexandria database"}, "ground_state": {"method": "r²SCAN+rVV10", "program": "our DFT code", "energy_above_hull_meV_per_atom": 38, "magnetic_order": "none"}, "run_times": {"this_property": ["Our DFT code, r²SCAN+rVV10 single point with Bader charges (10 atoms, 288 k-points): 25 s on 4 vCPUs (AMD EPYC)."]}}